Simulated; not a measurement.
{"material": "amorphous Si₆₅La₂₅Al₁₀ oxide", "family": "silicate glasses and oxynitrides", "design": {"base": "Si", "second": "La", "second_percent": 25, "third": "Al", "third_percent": 10, "fourth": null, "fourth_percent": 0, "nitrogen": 0}, "nominal_atomic_percent": {"Al": 3.54, "La": 8.85, "O": 64.6, "Si": 23.01}, "method": "One cell of this glass, which learned potentials quenched from the melt and DFT then relaxed. One cell's values scatter about the glass's. Springs kept the hot anions from pairing. So fast a quench leaves more disorder than a real glass has, and the composition may really crystallise or unmix. VASP then calculated the cells in r²SCAN+rVV10 at one k-point, without spin. A cell counts as relaxed if no force is over 0.15 eV/Å. A learned potential proposes how the ions follow a strain or a field, and directions in which it slides are pinned. That can leave one cell's modulus a fifth too high. The moduli are Voigt's averages, an upper bound. Neighbours are counted within 1.32 times the cation's usual distance to its three nearest anions, and their means are over the cations. The mean bond length averages each kind of bond's median. The formation energy is from the elements' crystals and molecules, whose runs had their own cutoff and k-meshes, with no correction. The electrons' responses are plain r²SCAN's. The spectrum is of independent electrons on a finer mesh, with the empty bands raised by HSE06's shift. Tauc's line is fitted where α is 30,000 to 200,000 per cm, and no gap is given where it ends well below the cells' lowest transitions. The index is at 633 nm, from ε∞ in a finite field, with that spectrum's dispersion.", "check_against_measurements": {"summary": "Against measurements on dense films and bulk glasses of oxides and oxynitrides, this method's mean error, and its root-mean-square error in a change, were: density 1% low and 5% (45 cases); Young's modulus 18% low and 21% (29 cases); index 1% high and 3% (34 cases); dielectric constant κ 3% low and 37% (76 cases); Tauc gap 13% low and 23% (31 cases, and 1 with no value). Over amorphous materials of all sorts, they were 1% high and 2% for 50 bond lengths, and 1% high and 13% for 53 coordination numbers. No formation energy or thermal conductivity was compared.", "properties": {"density": {"bar": "met", "least_change_taken_as_resolved": "12%"}, "Young's modulus": {"bar": "missed, with an error in a change of 21% (23% among films), against a bar of 11% and 64% for predicting no change", "least_change_taken_as_resolved": "26%"}, "refractive index": {"bar": "missed, with an error in a change of 4.1% among films, against a bar of 3.5% and 19% for predicting no change", "least_change_taken_as_resolved": "7%"}, "dielectric constant κ": {"bar": "missed, with an error in a change of 37% (45% among films), against a bar of 15% and 90% for predicting no change", "least_change_taken_as_resolved": "57%"}, "Tauc gap": {"bar": "missed, with an error in a change of 23%, against a bar of 9% and 39% for predicting no change", "least_change_taken_as_resolved": "26%"}, "mean bond length": {"bar": "missed, with an error in a change of 2.7% among films, against a bar of 2% and 22% for predicting no change", "least_change_taken_as_resolved": "4%"}, "mean coordination number": {"bar": "missed, with an error in a change of 13% (15% among films), against a bar of 10% and 69% for predicting no change", "least_change_taken_as_resolved": "17%"}}}, "atoms_in_the_cell": {"Al": 4, "La": 8, "O": 64, "Si": 23}, "density_g_per_cm3": 3.491, "youngs_modulus_gpa": 57.098, "mean_coordination": 4.571, "mean_bond_length_angstrom": 1.933, "formation_energy_ev_per_atom": -3.189, "bulk_modulus_gpa": 28.988, "shear_modulus_gpa": 24.365, "failures": [], "structure_from_the_learned_potential": {"cubic_cell_side_angstrom": 11.078, "positions_angstrom": {"Al": [[2.915, 5.855, 4.355], [10.562, 6.848, 6.12], [4.629, 6.34, 0.561], [3.578, 9.531, 6.898]], "La": [[8.573, 0.312, 8.762], [8.126, 2.602, 5.548], [5.092, 5.724, 8.288], [9.043, 4.913, 8.879], [5.115, 0.229, 4.704], [1.109, 0.99, 5.129], [0.772, 10.248, 1.254], [10.804, 6.828, 2.835]], "O": [[10.655, 5.545, 4.929], [7.232, 6.679, 9.162], [7.547, 1.217, 7.057], [7.66, 5.381, 4.736], [10.21, 4.83, 2.019], [1.579, 4.628, 0.418], [7.316, 9.139, 8.05], [7.206, 0.742, 2.173], [5.715, 5.175, 10.849], [10.094, 11.043, 5.157], [5.997, 8.822, 10.148], [0.475, 6.53, 7.487], [3.605, 9.872, 10.212], [8.344, 1.031, 10.891], [1.978, 0.527, 2.966], [10.351, 1.813, 8.305], [8.951, 6.597, 6.839], [0.233, 8.504, 9.498], [1.837, 5.222, 3.107], [1.25, 4.227, 6.446], [2.947, 5.483, 8.043], [10.227, 9.768, 7.44], [4.173, 2.912, 7.172], [3.89, 1.342, 9.323], [5.438, 9.459, 6.098], [2.879, 0.7, 0.63], [10.321, 3.497, 10.826], [4.285, 8.405, 8.105], [8.109, 4.32, 0.261], [10.463, 8.345, 5.228], [1.854, 1.563, 7.647], [4.617, 1.284, 2.459], [0.658, 4.519, 8.994], [5.197, 7.671, 1.454], [8.727, 8.754, 10.14], [3.959, 0.222, 6.97], [1.331, 2.278, 10.101], [3.269, 2.057, 4.895], [5.77, 2.661, 5.046], [3.831, 5.225, 1.583], [9.054, 2.498, 1.928], [6.704, 5.115, 2.307], [7.055, 4.707, 7.181], [2.945, 9.611, 5.173], [3.968, 4.729, 5.156], [3.958, 7.123, 10.232], [8.59, 7.016, 2.799], [8.079, 9.362, 5.693], [9.928, 6.372, 10.269], [6.495, 7.149, 6.471], [6.042, 2.886, 1.033], [10.687, 8.291, 0.877], [3.699, 7.459, 3.659], [2.578, 2.923, 2.048], [6.216, 7.277, 3.81], [1.859, 9.548, 7.515], [9.889, 0.017, 1.772], [10.826, 2.783, 4.764], [5.453, 0.486, 0.119], [9.652, 3.975, 6.718], [5.086, 9.674, 3.172], [1.444, 8.808, 3.032], [0.607, 10.958, 9.365], [1.854, 7.093, 5.085]], "Si": [[3.01, 1.402, 2.126], [10.884, 4.109, 5.663], [1.421, 5.261, 7.727], [5.905, 1.34, 1.418], [6.808, 8.772, 6.531], [6.604, 4.384, 0.866], [5.118, 8.11, 2.972], [7.34, 8.235, 9.437], [0.538, 9.603, 8.37], [7.596, 5.935, 6.267], [9.456, 3.829, 1.104], [8.689, 0.992, 1.377], [9.702, 9.647, 5.808], [7.349, 6.223, 3.334], [0.709, 1.443, 8.84], [4.443, 8.57, 9.704], [3.982, 0.328, 10.566], [2.396, 8.402, 4.254], [3.512, 1.542, 7.762], [10.142, 7.914, 10.489], [2.445, 4.501, 1.794], [4.295, 3.17, 5.489], [0.777, 3.772, 10.411]]}}, "structure_relaxed_by_dft": {"cubic_cell_side_angstrom": 11.117, "positions_angstrom": {"Al": [[2.921, 5.869, 4.366], [10.606, 6.872, 6.153], [4.639, 6.375, 0.559], [3.59, 9.564, 6.936]], "La": [[8.601, 0.305, 8.758], [8.123, 2.666, 5.557], [5.112, 5.748, 8.335], [9.093, 4.949, 8.917], [5.113, 0.218, 4.728], [1.089, 1.033, 5.125], [0.783, 10.259, 1.284], [10.83, 6.84, 2.861]], "O": [[10.694, 5.569, 4.963], [7.276, 6.699, 9.198], [7.586, 1.239, 7.05], [7.683, 5.416, 4.761], [10.226, 4.848, 2.025], [1.572, 4.618, 0.429], [7.359, 9.164, 8.093], [7.24, 0.749, 2.146], [5.733, 5.208, 10.899], [10.166, 11.054, 5.184], [6.028, 8.839, 10.187], [0.477, 6.551, 7.52], [3.641, 9.922, 10.233], [8.381, 1.033, 10.893], [1.992, 0.533, 2.974], [10.376, 1.809, 8.328], [8.99, 6.626, 6.861], [0.239, 8.547, 9.556], [1.842, 5.237, 3.115], [1.238, 4.241, 6.48], [2.965, 5.503, 8.054], [10.282, 9.772, 7.471], [4.17, 2.913, 7.185], [3.885, 1.364, 9.351], [5.485, 9.519, 6.139], [2.885, 0.71, 0.627], [10.347, 3.529, 10.852], [4.325, 8.437, 8.128], [8.129, 4.344, 0.257], [10.512, 8.358, 5.25], [1.848, 1.565, 7.664], [4.636, 1.282, 2.461], [0.678, 4.537, 9.027], [5.194, 7.699, 1.469], [8.768, 8.769, 10.191], [3.965, 0.214, 7.006], [1.314, 2.282, 10.129], [3.28, 2.044, 4.91], [5.779, 2.666, 5.056], [3.827, 5.254, 1.56], [9.082, 2.504, 1.899], [6.731, 5.14, 2.321], [7.079, 4.742, 7.209], [2.969, 9.622, 5.21], [3.966, 4.73, 5.162], [3.974, 7.164, 10.269], [8.617, 7.044, 2.82], [8.135, 9.386, 5.735], [9.991, 6.395, 10.3], [6.527, 7.192, 6.497], [6.063, 2.91, 1.046], [10.729, 8.307, 0.898], [3.71, 7.475, 3.683], [2.61, 2.936, 2.069], [6.232, 7.306, 3.823], [1.882, 9.548, 7.565], [9.934, 0.029, 1.745], [10.836, 2.815, 4.785], [5.462, 0.514, 0.112], [9.675, 4.001, 6.753], [5.081, 9.702, 3.199], [1.459, 8.827, 3.062], [0.621, 10.995, 9.379], [1.865, 7.103, 5.113]], "Si": [[3.028, 1.408, 2.127], [10.91, 4.132, 5.698], [1.43, 5.282, 7.758], [5.925, 1.356, 1.418], [6.849, 8.815, 6.568], [6.626, 4.413, 0.875], [5.125, 8.134, 2.992], [7.38, 8.257, 9.482], [0.553, 9.625, 8.408], [7.624, 5.974, 6.297], [9.481, 3.85, 1.094], [8.722, 0.995, 1.344], [9.76, 9.663, 5.839], [7.369, 6.253, 3.35], [0.702, 1.444, 8.862], [4.472, 8.607, 9.73], [3.99, 0.346, 10.596], [2.41, 8.416, 4.29], [3.508, 1.542, 7.782], [10.189, 7.94, 10.539], [2.451, 4.512, 1.799], [4.296, 3.173, 5.503], [0.772, 3.782, 10.442]]}}, "run_times": ["melt and quench on the learned potential PET-MAD-S 1.6 (with VASP's single points, to correct its pressure), 6 runs (99 to 104 atoms): 6,785 to 9,303 s each on 4 vCPUs (AMD EPYC).", "r²SCAN+rVV10 relaxation in VASP, 6 runs (99 to 104 atoms): 348 to 757 s each on 16 vCPUs (AMD EPYC, Intel Xeon).", "r²SCAN response to a field in VASP, 4 runs (99 to 104 atoms): 1,178 to 3,830 s each on 16 vCPUs (AMD EPYC, Intel Xeon).", "r²SCAN+rVV10 force constants in VASP, 4 runs (99 to 104 atoms): 703 to 1,180 s each on 16 vCPUs (AMD EPYC, Intel Xeon).", "r²SCAN+rVV10 elastic constants in VASP, 6 runs (99 to 104 atoms): 1,162 to 1,657 s each on 16 vCPUs (AMD EPYC, Intel Xeon).", "HSE06 levels in VASP, 4 runs (99 to 104 atoms): 199 to 418 s each on 16 vCPUs (AMD EPYC, Intel Xeon).", "r²SCAN optical spectrum in VASP, 4 runs (99 to 104 atoms): 700 to 1,193 s each on 16 vCPUs (AMD EPYC, Intel Xeon).", "r²SCAN response to a field in VASP (again, by damped steps, as the Born charges had missed their sum rule) (104 atoms): 1,356 s on 16 vCPUs (Intel Xeon)."]}